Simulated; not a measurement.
{"formula": "C20H30Li2N2O12", "space_group": "P-1", "property": "orbital make-up of the electronic states", "method": {"name": "r²SCAN+rVV10, with Löwdin's projections of the states", "program": "our DFT code", "known_error": "In our tests on 61 crystals, our DFT code and VASP agreed within 0.05 eV on a centre and 1 point on a share nine times in ten, but another choice of orbitals often changes a share by 10 to 60% of itself, and typically moves a centre by 0.1 eV, or by 0.3 for an early metal's d and 0.7 for a metal's p."}, "notes": ["Our DFT code projects the states on free atoms' orbitals, made orthogonal by Löwdin's method, and our own script averages over energy, so counts and shares are approximate.", "A shell's centre is the mean energy of the middle 80% of its filled states, over all its element's atoms, and its marks are the means around their 10% and 90% points. Its count includes its share of the bonds, so a formally empty shell has one too.", "Energies are from the valence-band top, and states are counted down to −12 eV. A shell may have gaps between its marks, so its centre is a mean and needn't be a level. Weight in a distant band can pull a mark far out, and the centre too.", "The shares of the highest filled and the lowest empty state are means over any states that are degenerate with them. Those within 0.3 eV can differ, since a flatter band nearby can outweigh that state.", "The rest of the states lies in shells that aren't named, such as most elements' outer s, or in no orbital, as between the atoms. Most metals' empty p shells aren't projected on, so their neighbours' counts and shares take in part of that weight.", "The remaining notes are on the crystal's structure and ground state.", "In a crystal of molecules, the gap in r²SCAN+rVV10 was typically 35 to 45% narrower than by G₀W₀ in our tests."], "caution": "Some of these results are doubtful; see the notes after them.", "structure": {"cell": {"a": 7.371, "b": 8.11, "c": 10.412, "alpha": 99.23, "beta": 107.92, "gamma": 90.47}, "sites": [["Li", "2i", 0.2286, 0.1614, 0.4465], ["C", "2i", 0.0161, 0.4278, 0.1169], ["C", "2i", 0.0216, 0.3546, 0.2405], ["C", "2i", 0.1119, 0.4496, 0.9192], ["C", "2i", 0.133, 0.3761, 0.0345], ["C", "2i", 0.2338, 0.0558, 0.8608], ["C", "2i", 0.3028, 0.9841, 0.7563], ["C", "2i", 0.3443, 0.1815, 0.9628], ["C", "2i", 0.41, 0.8349, 0.1461], ["C", "2i", 0.4804, 0.0385, 0.7527], ["C", "2i", 0.4787, 0.7635, 0.0407], ["O", "2i", 0.0529, 0.2764, 0.5361], ["O", "2i", 0.0848, 0.586, 0.6887], ["O", "2i", 0.1291, 0.2381, 0.2714], ["O", "2i", 0.2115, 0.9235, 0.4121], ["O", "2i", 0.455, 0.5722, 0.686], ["O", "2i", 0.485, 0.2803, 0.5187], ["N", "2i", 0.2727, 0.2604, 0.0693], ["H", "2i", 0.011, 0.6718, 0.5453], ["H", "2i", 0.0793, 0.3715, 0.6114], ["H", "2i", 0.1081, 0.8595, 0.4261], ["H", "2i", 0.0937, 0.0159, 0.8623], ["H", "2i", 0.1998, 0.4118, 0.8547], ["H", "2i", 0.2382, 0.1829, 0.1273], ["H", "2i", 0.2173, 0.8862, 0.677], ["H", "2i", 0.2719, 0.7918, 0.1494], ["H", "2i", 0.319, 0.8514, 0.4303], ["H", "2i", 0.3283, 0.5833, 0.6969], ["H", "2i", 0.3954, 0.6646, 0.961], ["H", "2i", 0.4671, 0.0176, 0.3294], ["H", "2i", 0.4537, 0.3734, 0.2258], ["H", "2i", 0.4848, 0.3748, 0.5906], ["H", "2i", 0.4914, 0.6689, 0.555]], "relaxed_in": "r²SCAN+rVV10", "starting_structure": "a measured one from the Crystallography Open Database"}, "values": {"filled_shells": {"C 2p": {"electrons_per_atom": 2.7, "centre_eV": -5.15, "lower_mark_eV": -9.7, "upper_mark_eV": -1.4}, "O 2p": {"electrons_per_atom": 4.9, "centre_eV": -4.7, "lower_mark_eV": -8.6, "upper_mark_eV": -2.1}, "N 2p": {"electrons_per_atom": 3.8, "centre_eV": -5.73, "lower_mark_eV": -10.1, "upper_mark_eV": -0.9}, "H 1s": {"electrons_per_atom": 0.5, "centre_eV": -7.0, "lower_mark_eV": -9.7, "upper_mark_eV": -3.8}}, "shares_within_0.3_eV_of_the_valence_band_top_percent": {"C 2p": 53, "N 2p": 37, "O 2p": 4, "H 1s": 2, "the rest": 4}, "shares_within_0.3_eV_of_the_conduction_band_bottom_percent": {"C 2p": 73, "O 2p": 20, "N 2p": 1, "H 1s": 1, "the rest": 4}, "shares_of_the_highest_filled_state_percent": {"C 2p": 54, "N 2p": 37, "O 2p": 4, "H 1s": 2, "the rest": 3}, "shares_of_the_lowest_empty_state_percent": {"C 2p": 73, "O 2p": 20, "H 1s": 1, "N 2p": 1, "the rest": 4}}, "ground_state": {"method": "r²SCAN+rVV10", "program": "our DFT code", "energy_above_hull_meV_per_atom": 109, "magnetic_order": "none"}, "notes_on_the_results": {"notes": ["What a shell has below the lowest energy that is counted, as in the 2s bands of N, O and F, is left out, so its count can be short. That limit may run through a band here, so the marks and centres of N 2p may depend on it.", "The remaining notes are on the crystal's structure and ground state.", "Its volume ends 5% smaller than in the measured structure from which it began. The calculation leaves out thermal and zero-point expansion."]}, "run_times": {"this_property": ["Our DFT code, r²SCAN+rVV10 single point with density of states (66 atoms, 48 k-points, 336-point k-mesh for the density of states): 3.4 min on 16 vCPUs (Intel Xeon)."]}}